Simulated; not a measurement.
{"kind": "a ferroelectric domain wall's energy and its barrier to moving", "material": "CdSe", "phase": "wurtzite (P6₃mc), whose non-polar parent has flat hexagonal layers. That phase is assumed, and needn't be the stable one, nor switch in practice", "condition": "a bulk crystal strained across its polar axis, by +3% in both directions, with c relaxed, as in a film", "wall": "180° wall on (21-30), an IDB* with a kink every 2½ cells, whose step moves those kinks", "method": "Plane-wave PAW DFT at 0 K, with no applied field and no zero-point energy, in our DFT code, whose builds are named with the runs below. The main method is r²SCAN+rVV10, on whose forces the structures were relaxed. The periodic cell has 108 sites and two walls, and is 39 Å long. Its first two vectors are the single domain's, and its third was free, under that domain's own stress, so that the energies are enthalpies. The two domains were joined at a plane and relaxed, from 3 starts. The learned potential PET-MAD then relaxed 15 shaken or shifted copies of one wall, and DFT tried 3 of the other forms that it found. The step is a climbing elastic band of 7 images, on which one wall moves by 1.46 Å to its next like place, everywhere at once. PET-MAD relaxed 4 starting paths, and DFT 1 of them, with steps that the potential proposed. All that was done again in r²SCAN and PBEsol, each from its own relaxed crystal. The values in LDA and HSE06 are single points on the main method's structures, stretched to each one's own lattice, which tend to agree better than separate relaxations would. Our DFT code's energies are on a 3×2×1 k-mesh through Γ, where the relaxations had it shifted, at a cutoff of 450 eV (300 in HSE06). Its search for lower electronic states was on for each of those points, which were closed shells, without spin. A real wall moves far more easily, by small nuclei and with the help of heat.", "numerical_checks": "In a few early wurtzites and PbTiO₃, VASP's wall energies and barriers on the same structures lay within 3% of these. In 19 walls a search three times as wide changed no energy by over 0.1%, and lowered no barrier by over 3.4 mJ/m² (7%). In short cells of 17 wurtzites and PbTiO₃ the RPA's wall energies lay 3 to 14% over r²SCAN's, and its barriers within 9%. In AgI, CuI and CuBr its energies were 25 to 290% higher, and its barriers up to 41%. In nine fluorites its energies lay within 3%, but for the Pbca wall's, which were about 10 mJ/m² (35 to 71%) lower, and its barriers were up to 54% higher. In longer cells GaN's values moved by under 1%, and the energy and barrier of PbTiO₃'s 90° wall by 1.5 and 11%.", "series": ["The 180° wall on (21-30), an IDB* with a kink every 2½ cells, whose step moves those kinks, in bulk CdSe that is strained across its polar axis, changing the biaxial strain"], "lab_check": "No measured barrier or binding energy was found, nor any directly measured wall energy, so those are unchecked. The main method met five of six marks on walls' structure and gap, which were set beforehand. At GaN's (10-10) wall one domain's Ga layers lie 7.5 pm along c from the other's N layers, against a measured 8 ± 1 (7% less), and the wall expands by 4.7 pm, against 0 ± 4, which is the miss (1.7% of the planes' spacing; Labat et al., doi:10.1021/acsnano.5b03857). That plane is lower than (11-20), as is seen. The gap there is unchanged within 0.4%, where luminescence suggests a fall of 0.55% (arXiv:1607.04036). That met its mark only barely, so small changes of a gap shouldn't be trusted. In GaN with 31% Sc, the steps between facing columns are 2% larger for the metals, and 15% smaller for N, than those imaged in a film that its authors modelled at that share (arXiv:2312.08645).", "wall_energy_mJ_per_m2": {"r²SCAN+rVV10": 91.2, "r²SCAN": 79.8, "PBEsol": 79.4, "LDA": 95.1, "HSE06": 75.4}, "barrier_to_one_step_mJ_per_m2": {"r²SCAN+rVV10": 45.3, "r²SCAN": 45.9, "PBEsol": 49.4, "LDA": 52.9, "HSE06": 47.5}, "agreement": "The methods agree on the sign of the wall's energy, and span 21% of the largest value. The methods agree on the sign of the barrier, and span 14% of the largest value.", "frame": "The wall lies in the xy plane, with the domain A above it and B below, and a step moves it upwards, so that B grows. From the non-polar parent, A's cations are shifted against its anions towards +x, and B's towards −x, and at a 90° wall both towards +z as well. A row is a line of atoms along x.", "in_r²SCAN+rVV10": {"single_domain": {"lattice_Å": {"a": 4.446, "c": 6.838}, "tensile_stress_GPa": {"a": 2.3, "c": 0.0}, "change_of_polarisation_as_the_wall_passes_by_Berry_phases_µC_per_cm2": 88.8}, "expansion_across_the_wall_pm": 11, "offset_of_A's_cation_lattice_from_B's_along_x_and_y_pm": [104, 0], "rows_across_the_wall": {"columns": "element, height above the wall (Å), shift along x (Å) from the middle of its three anions in the basal plane and the two along c", "rows": ["Cd -8.2 -0.756", "Cd -7.8 -0.757", "Cd -6.8 -0.755", "Cd -6.3 -0.761", "Cd -5.3 -0.758", "Cd -4.9 -0.762", "Cd -3.9 -0.745", "Cd -3.4 -0.749", "Cd -2.4 -0.730", "Cd -1.9 -0.676", "Cd -1.0 -0.654", "Cd -0.5 -0.663", "Cd 0.5 0.663", "Cd 1.0 0.654", "Cd 1.9 0.676", "Cd 2.4 0.730", "Cd 3.4 0.749", "Cd 3.9 0.744", "Cd 4.9 0.762", "Cd 5.3 0.758", "Cd 6.3 0.761", "Cd 6.8 0.755", "Cd 7.8 0.757", "Cd 8.2 0.756"]}, "bonds_and_charges": {"about": "An ion's neighbours are the counter-ions within 1.27 times the mean of its three shortest bonds.", "in_a_domain": {"Cd": {"ions_by_number_of_neighbours": {"4": 2}, "shortest_mean_longest_bond_Å": [2.662, 2.673, 2.676], "least_and_most_Bader_charge": [0.83, 0.83]}, "Se": {"least_and_most_Bader_charge": [-0.83, -0.83]}}, "within_2.9_Å_of_the_wall": {"Cd": {"ions_by_number_of_neighbours": {"4": 8}, "shortest_mean_longest_bond_Å": [2.651, 2.678, 2.721], "least_and_most_Bader_charge": [0.83, 0.84]}, "Se": {"least_and_most_Bader_charge": [-0.84, -0.82]}}, "the_same_at_the_top_of_the_step": {"Cd": {"ions_by_number_of_neighbours": {"4": 8}, "shortest_mean_longest_bond_Å": [2.636, 2.693, 3.32], "least_and_most_Bader_charge": [0.83, 0.85]}, "Se": {"least_and_most_Bader_charge": [-0.89, -0.82]}}}, "step": {"wall's_area_in_the_cell_Å2": 80.4, "images'_energies_meV": [0, 104, 227, 173, 160, 227, 153, 25, 0], "share_of_the_step's_dipole_by_formal_charges": [0.0, 0.11, 0.3, 0.43, 0.55, 0.7, 0.84, 0.96, 1.0], "furthest_move": "Cd, by 1.06 Å", "order": "The cell's 2 moving rows go one after another.", "field_that_would_tilt_every_image_below_the_start_to_first_order_MV_per_cm": 14.0}}, "in_r²SCAN": {"lattice_Å": {"a": 4.47, "c": 6.884}, "tensile_stress_GPa": {"a": 2.3, "c": 0.0}, "change_of_polarisation_as_the_wall_passes_by_Berry_phases_µC_per_cm2": 88.5}, "in_PBEsol": {"lattice_Å": {"a": 4.432, "c": 6.828}, "tensile_stress_GPa": {"a": 2.3, "c": 0.0}, "change_of_polarisation_as_the_wall_passes_by_Berry_phases_µC_per_cm2": 90.6}, "band_edges": {"about": "On the k-mesh, with the potentials lined up in the middles of the domains.", "r²SCAN+rVV10": {"gap_of_a_single_domain_eV": 0.962, "gap_of_the_cell_with_walls_eV": 0.963, "shifts_of_its_valence_and_conduction_edges_eV": [0.02, 0.02]}, "HSE06": {"gap_of_a_single_domain_eV": 1.373, "gap_of_the_cell_with_walls_eV": 1.373, "shifts_of_its_valence_and_conduction_edges_eV": [0.02, 0.02]}}, "structure_in_r²SCAN+rVV10": {"about": "The atoms within 5.5 Å of the plane where the domains were joined, in Å.", "cell": [[6.838, 0.0, 0.0], [0.0, 11.762, 0.0], [-0.001, 4.209, 39.508]], "atoms": ["Cd -0.525 7.576 -5.388", "Se 3.651 7.550 -5.390", "Cd 2.890 10.069 -4.918", "Se 0.229 10.092 -4.883", "Cd -0.517 3.372 -3.913", "Se 3.658 3.358 -3.953", "Cd 2.899 5.870 -3.441", "Se 0.237 5.895 -3.449", "Cd -0.509 10.945 -2.446", "Se 3.663 10.900 -2.495", "Cd 2.874 1.644 -2.076", "Se 0.192 1.704 -1.957", "Cd -0.530 6.798 -1.063", "Se 3.619 6.688 -1.008", "Cd 2.883 9.201 -0.595", "Se 0.196 9.282 -0.487", "Cd 0.524 2.560 0.599", "Se 3.210 2.479 0.491", "Cd 3.936 4.963 1.067", "Se -0.213 5.073 1.011", "Cd 0.531 10.117 2.080", "Se 3.214 10.057 1.962", "Cd 3.916 0.816 2.450", "Se -0.256 0.861 2.499", "Cd 0.507 5.891 3.444", "Se 3.169 5.866 3.453", "Cd 3.923 8.389 3.919", "Se -0.252 8.403 3.957", "Cd 0.516 1.692 4.923", "Se 3.177 1.669 4.887", "Cd 3.932 4.186 5.392", "Se -0.245 4.211 5.393"]}, "run_times": ["r²SCAN+rVV10 relaxation of the unit cell in our DFT code, with starts or steps proposed by the learned potential PET-MAD, and its Berry phases, 2 runs (4 atoms): 41 to 64 s each on 8 vCPUs (AMD EPYC).", "r²SCAN+rVV10 relaxations and elastic bands of a clean wall in our DFT code, with starts or steps proposed by the learned potential PET-MAD (108 atoms): 2,021 s on 16 vCPUs (Intel Xeon).", "r²SCAN+rVV10 single points in our DFT code, with a search for lower electronic states (108 atoms): 282 s on 16 vCPUs (Intel Xeon).", "LDA relaxation of the unit cell in our DFT code, with starts or steps proposed by the learned potential PET-MAD, and its Berry phases, 2 runs (4 atoms): 55 to 100 s each on 8 vCPUs (AMD EPYC, Intel Xeon).", "LDA single points in our DFT code, with a search for lower electronic states (108 atoms): 257 s on 16 vCPUs (Intel Xeon).", "HSE06 relaxation of the unit cell in our DFT code, with starts or steps proposed by the learned potential PET-MAD, 2 runs (4 atoms): 63 to 96 s each on 8 vCPUs (Intel Xeon).", "HSE06 single points in our DFT code, with a search for lower electronic states (108 atoms): 4,061 s on 16 vCPUs (Intel Xeon 6975P-C).", "r²SCAN relaxation of the unit cell in our DFT code, with starts or steps proposed by the learned potential PET-MAD, and its Berry phases, 2 runs (4 atoms): 85 to 103 s each on 8 vCPUs (Intel Xeon).", "r²SCAN relaxations and elastic bands of a clean wall in our DFT code, with starts or steps proposed by the learned potential PET-MAD (108 atoms): 3,790 s on 16 vCPUs (Intel Xeon Platinum 8488C).", "r²SCAN single points in our DFT code, with a search for lower electronic states (108 atoms): 159 s on 16 vCPUs (AMD EPYC).", "PBEsol relaxation of the unit cell in our DFT code, with starts or steps proposed by the learned potential PET-MAD, and its Berry phases, 2 runs (4 atoms): 73 to 79 s each on 8 vCPUs (Intel Xeon).", "PBEsol relaxations and elastic bands of a clean wall in our DFT code, with starts or steps proposed by the learned potential PET-MAD (108 atoms): 2,307 s on 16 vCPUs (AMD EPYC).", "PBEsol single points in our DFT code, with a search for lower electronic states (108 atoms): 113 s on 16 vCPUs (AMD EPYC)."]}